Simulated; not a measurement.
{"formula": "CsCuUSe3", "space_group": "Cmcm", "property": "dielectric response", "method": {"name": "r²SCAN+rVV10 finite displacements for the vibrations and the Born charges, by forces and Berry phases, and HSE06 perturbation theory for the electronic permittivity, at 0 K, in its magnetic order", "program": "dft", "known_error": "In our tests of this method on magnetic insulators in which HSE06 gave a value, most of them with a U, the electronic permittivity was typically 5% from the measured one (12 crystals, whose mean errors reached 10%), and the static one typically 7% (15, many measured at room temperature, whose mean errors reached 21%)."}, "notes": ["The indices and the reflectance, at normal incidence, hold well below the gap and above the vibrations, and the polarisability is by Clausius and Mossotti's relation. A single permittivity is a mean over directions, and the single index and the reflectance follow from the mean electronic permittivity. The principal indices are listed lowest first, and the birefringence is their spread.", "Tensors have x along a and y in the plane of a and b, and a Born tensor is that of the atom at its site's listed position, with a row for each direction of the field. An element's sites are numbered in the structure's order.", "The listed frequencies are harmonic, at Γ and transverse, with each degenerate set given once. Stability away from Γ wasn't calculated.", "The values leave out spin–orbit coupling.", "The remaining notes are on the crystal's structure and ground state.", "A partly filled 5f shell has several states in r²SCAN, and a calculation can end in one that is up to 0.1 eV per atom above the lowest, with another gap and another ranking of the magnetic orders.", "The ground state's moments on uranium are the spins alone, without the orbital moments that spin–orbit coupling brings. The real moments on uranium, and their order, may be quite different, or they may vanish.", "r²SCAN puts the filled 5f levels of uranium too high and the empty ones too low, so the real gap may be much wider than r²SCAN's.", "With spin–orbit coupling a gap in r²SCAN+rVV10 is usually too narrow, so it needn't be nearer the real one than the gap without.", "r²SCAN+rVV10 can choose the wrong magnetic order, or give one to a crystal that really has none."], "caution": "Some of these results are doubtful; see the notes after them.", "structure": {"cell": {"a": 4.11, "b": 15.735, "c": 10.737}, "sites": [["Cs", "4c", 0, 0.259, 0.25], ["Cu", "4c", 0, 0.5358, 0.25], ["U", "4a", 0, 0, 0], ["Se", "4c", 0, 0.9456, 0.25], ["Se", "8f", 0, 0.3808, 0.5603]], "relaxed_in": "r²SCAN+rVV10", "starting_structure": "a measured one from the Crystallography Open Database"}, "values": {"static_permittivity": 10.6, "electronic_permittivity": 5.88, "ionic_permittivity": 4.69, "refractive_index": 2.43, "principal_refractive_indices": [2.082, 2.559, 2.6], "birefringence": 0.518, "reflectance_below_the_gap": 0.173, "electronic_polarisability_Å3_per_formula_unit": 25.7, "static_permittivity_tensor": [[12.2, 0, 0], [0, 6.67, 0], [0, 0, 12.9]], "electronic_permittivity_tensor": [[6.55, 0, 0], [0, 4.33, 0], [0, 0, 6.76]], "born_charges_e": [{"site": "Cs", "mean": 1.44, "tensor": [[1.11, 0, 0], [0, 2.01, 0], [0, 0, 1.2]]}, {"site": "Cu", "mean": 0.23, "tensor": [[0.44, 0, 0], [0, 0.24, 0], [0, 0, 0]]}, {"site": "U", "mean": 4.43, "tensor": [[5.55, 0, 0], [0, 1.67, 0.28], [0, 0.06, 6.06]]}, {"site": "Se1", "mean": -2.05, "tensor": [[-1.14, 0, 0], [0, -0.83, 0], [0, 0, -4.18]]}, {"site": "Se2", "mean": -2.02, "tensor": [[-2.98, 0, 0], [0, -1.55, 0.13], [0, 0.39, -1.54]]}], "infrared_active_frequencies_cm-1": [39, 60, 65, 78, 79, 81, 93, 116, 143, 148, 154, 165, 175, 190, 194, 200], "permittivity_that_each_adds": [0.04, 0.06, 0.14, 0.34, 0.06, 0.24, 0.83, 0.0, 1.73, 0.01, 0.02, 0.32, 0.03, 0.65, 0.15, 0.07], "other_optical_frequencies_cm-1": [48, 50, 56, 57, 72, 74, 85, 112, 118, 141, 146, 146, 152, 160, 182, 193, 204], "highest_polar_longitudinal_frequency_cm-1": 228}, "ground_state": {"method": "r²SCAN+rVV10", "program": "dft", "energy_above_hull_meV_per_atom": 0, "magnetic_order": "ferromagnetic", "kind_of_order_is_decided_in_this_method": false}, "notes_on_the_results": {"notes": ["Perturbation theory here doesn't take r²SCAN with spin, so the electronic permittivity is HSE06's, on the same structure. The field's k-mesh was a little too coarse. So HSE06's response is corrected by half of the change that PBEsol+U shows from that mesh to a converged one, since HSE06's electronic permittivity changed by about that share in our tests. Uncorrected, the mean electronic permittivity is 5.79.", "Of the 4.69 that the ions add to the mean permittivity, 1.73 comes from the vibration at 143 cm⁻¹ (kinetic energy 65% Se and 33% U), 0.83 from that at 93 cm⁻¹ (41% Se, 32% U and 27% Cu) and 0.65 from that at 190 cm⁻¹ (73% Se and 21% U). The lowest vibration that adds 0.1 or more is at 65 cm⁻¹ (47% Cs, 34% U and 18% Se), and adds 0.14. The polar vibrations' mean frequency, weighted by what each adds and taken over inverse squares, is 112 cm⁻¹. That leaves out those under 60 cm⁻¹, which together add only 0.04.", "The lowest optical vibration's kinetic energy is 42% U, 32% Cs and 24% Se, and the highest one's 95% Se.", "Where the gap without exact exchange is narrow or closed, as it is here, HSE06's electronic permittivity can be far off.", "The structure's symmetry forbids piezoelectricity.", "For comparison, the crystal was relaxed again and calculated wholly in PBEsol, with a U of 4 eV on uranium, without dispersion forces. Its volume there is 0.9% smaller. Its gap on the k-mesh is then 1.24 eV. That gives a mean electronic permittivity of 6.84 and a static one of 12.8, with the lowest vibration at 34 cm⁻¹. That relaxation, and any run in PBEsol with phonons or Berry phases, count in this record's times, but not in its values.", "The remaining notes are on the crystal's structure and ground state.", "The magnetic order is undecided, since the lowest states are too close to rank with confidence."]}, "run_times": {"this_property": ["r²SCAN+rVV10 finite-difference Γ-point phonons with their ground state (12 atoms, 120 k-points, spin-polarised): 28 min on 16 vCPUs (Intel Xeon).", "r²SCAN+rVV10 single point with Berry-phase polarisation, 16 runs (12 atoms, 324 k-points, spin-polarised): 4.5 to 26 min each on 16 vCPUs, summing to 3.3 h.", "HSE06 single point (12 atoms, 24 k-points, spin-polarised): 12 min on 16 vCPUs (AMD EPYC).", "HSE06 DFPT permittivity and Born charges with their ground state (12 atoms, 24 k-points, spin-polarised): 30 min on 32 vCPUs (AMD EPYC).", "PBEsol+U single point, 8 runs (12 atoms, spin-polarised): from 17 s (20 k-points, light settings) to 2.5 min (48 k-points) on 4 vCPUs, summing to 9.1 min.", "PBEsol+U single point (12 atoms, 48 k-points, spin-polarised): 1.7 min on 16 vCPUs (AMD EPYC).", "PBEsol+U search for the lowest filling of the orbitals, 3 runs (12 atoms, 10 k-points, spin-polarised, light settings): 16 s to 5.4 min each on 4 vCPUs, summing to 6.1 min.", "PBEsol+U single point with band energies, 2 runs (12 atoms, 120 k-points, spin-polarised): 28 s (bands at 50 k-points) and 51 s (bands at 52 k-points) on 16 vCPUs.", "PBEsol+U single point with band energies, 3 runs (12 atoms, 120 k-points, spin-polarised): from 73 s to 2.6 min (both of those: bands at 15 k-points) on 4 vCPUs, summing to 6.3 min.", "PBEsol+U DFPT permittivity and Born charges with their ground state (12 atoms, 24 k-points, spin-polarised): 3.4 min on 16 vCPUs (Intel Xeon).", "PBEsol+U DFPT permittivity and Born charges with their ground state (12 atoms, 80 k-points, 288-point k-mesh for the field's response in a reduced basis, spin-polarised): 9.3 min on 32 vCPUs (Intel Xeon).", "PBEsol+U relaxation (12 atoms, 48 k-points, spin-polarised, 7 steps): 2.4 min on 16 vCPUs (Intel Xeon).", "PBEsol+U DFPT Γ-point phonons, permittivity and Born charges with their ground state (12 atoms, 81 k-points, spin-polarised): 67 min on 16 vCPUs (AMD EPYC).", "Together these used 106 vCPU-hours."]}}